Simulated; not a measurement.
{"formula": "CoIn6Sn2", "space_group": "P-62m", "property": "magnetic moments under pressure", "method": {"name": "r²SCAN, from cells of slightly less and more volume with the shape and atoms relaxed, at 0 K", "program": "dft", "known_error": "In our tests of r²SCAN on three strongly magnetic metals, the net moment's fall with pressure was within 12% of the measured one in two of them, but three times too small in YFe₂, and in 29 crystals whose d ln m/d ln V was 1 or more, another meta-GGA found no magnetic order in half, and typically differed by a factor of two in the rest."}, "notes": ["The values leave out spin–orbit coupling.", "The remaining notes are on the crystal's structure and ground state.", "r²SCAN puts the magnetic metals Cr, Fe and Co too low in energy beside many of their compounds, so one that has been made can seem unstable, most of all where that element is among its competing phases. r²SCAN puts grey tin, the reference for Sn, about 0.1 eV per atom too far below white tin, the metal (against the real difference in Mehl et al., arXiv:2010.07168). So a metal's formation energy can be about 0.1 eV too high for each Sn atom, as our fit to measured intermetallics also finds, with a wide scatter. That changes its energy above the hull only where elemental Sn is a competing phase."], "caution": "The crystal's structure or ground state is in some doubt; see the notes after the results.", "structure": {"cell": {"a": 7.717, "c": 4.166}, "sites": [["Co", "1a", 0, 0, 0], ["In", "3f", 0.3531, 0, 0], ["In", "3g", 0.7669, 0, 0.5], ["Sn", "2d", "1/3", "2/3", 0.5]], "relaxed_in": "r²SCAN", "starting_structure": "a calculated one from the Alexandria database"}, "values": {"log_moment_slope_with_log_volume": 12.1, "hydrostatic_bulk_modulus_GPa": 50.4}, "ground_state": {"method": "r²SCAN", "program": "dft", "energy_above_hull_meV_per_atom": 79, "magnetic_order": "antiferromagnetic"}, "notes_on_the_results": {"notes": ["With 2% less and more volume (steps of 0.02 in ln V), and the shape and atoms relaxed, in the same magnetic order, the pressure changes by +1.06 and −0.96 GPa, which is a bulk modulus of 50.4 GPa. Each 1% of volume changes a by 0.32% and c by 0.36%.", "The integral of the spin density's size, which is 0.11 μB per atom, changes by −28.18% when squeezed and by +20.07% when stretched, so d ln m/d ln V is 12.06.", "The remaining notes are on the crystal's structure and ground state.", "Only some starts reach its moments, and DFT often gives such a metal moments that the real one lacks, so this one's may not be real."]}, "run_times": {"this_property": ["r²SCAN relaxation in a fixed cell, 6 runs (18 atoms, 294 k-points, spin-polarised): from 58 s (1 step) to 1.7 min (3 steps) on 16 vCPUs (Intel Xeon), summing to 8.1 min."]}}